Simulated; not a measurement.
{"formula": "BaCrSe2", "space_group": "P4/nmm", "property": "Bader charges", "method": {"name": "r²SCAN+rVV10, with Bader's analysis of the density", "program": "our DFT code", "known_error": "In our tests on over 100 crystals, our DFT code's and VASP's mean charges of an element differed by 0.01 e in the median, and by about 0.3 e at most, in perchlorates, where our DFT code's match a calculation with all the electrons."}, "notes": ["Sites are numbered by element in the order of the structure's list, and are given only where an element's atoms differ by 0.05 e or more.", "A Bader charge is not an oxidation state: in a salt it's usually smaller, and in an alloy it also counts how the atoms share the space.", "Our own script averages the atoms' charges, and gives any maximum of the density on a bond between two like atoms of a non-metal or metalloid to those atoms.", "Electrons between the atoms, as in an electride, count as an atom's unless the density has a maximum there.", "The remaining notes are on the crystal's structure and ground state.", "r²SCAN+rVV10 can give a metal moments that are too large, or that the real one lacks, and can choose the wrong order.", "r²SCAN puts the magnetic metals Cr, Fe and Co too low in energy beside many of their compounds, so this crystal's energy above the hull may be too high."], "caution": "The crystal's structure or ground state is in some doubt; see the notes after the results.", "values": {"mean_charges_e": {"Ba": 1.47, "Cr": 1.01, "Se": -1.24}, "charges_of_unlike_sites_e": {"Se1": -1.13, "Se2": -1.35}, "mean_basin_volumes_Å3": {"Ba": 28.1, "Cr": 12.9, "Se": 33.9}}, "structure": {"origin_choice": 2, "cell": {"a": 4.8, "c": 9.439}, "sites": [["Ba", "2c", 0.25, 0.25, 0.3066], ["Cr", "2c", 0.25, 0.25, 0.912], ["Se", "2a", 0.75, 0.25, 0], ["Se", "2c", 0.25, 0.25, 0.6458]], "relaxed_in": "r²SCAN+rVV10", "starting_structure": "a calculated one from the Open Quantum Materials Database"}, "ground_state": {"method": "r²SCAN+rVV10", "program": "our DFT code", "energy_above_hull_meV_per_atom": 35, "magnetic_order": "antiferromagnetic"}, "notes_on_the_results": {"notes": ["The remaining notes are on the crystal's structure and ground state.", "The ground state's bands, in r²SCAN+rVV10, touch or overlap only slightly, and that functional can close a real gap."]}, "run_times": {"this_property": ["Our DFT code, r²SCAN+rVV10 single point with Bader charges (16 atoms, 98 k-points, spin-polarised): 27 s on 16 vCPUs (AMD EPYC)."]}}